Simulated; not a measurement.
{"material": "amorphous SiO₂/largely crystalline HfO₂ with an oxide layer of 75% Sc and 25% Be", "family": "dipole layers between amorphous silica and largely crystalline hafnia", "design": {"dopant": "Be", "codopant": "Sc", "share": 75}, "added_cations_1e14_per_cm2": {"Be": 1.81, "Sc": 5.44}, "method": "Learned potentials made this structure. NEP89 quenched the two films, and PET-MAD relaxed them, and then, with every mass set to 25 u, melted the middle of the stack at 5000 K, held it at 3200 K for 4.5 ps, cooled it to 1400 K in 9 ps and then to 100 K, and relaxed it. r²SCAN at 500 eV (PAW, Γ point, dipole correction) then relaxed it for up to 12 steps, towards 0.12 eV/Å. Atoms tagged 0 stayed where the potentials put them, and those tagged 2 moved as one body. The undoped stacks' and crystalline oxides' values were calculated beforehand in the DFT code, with the same PAW files. A threshold shift is the vacuum step of a blank, which is the same stack with a layer of HfO₂, less this stack's.", "check_against_measurements": "This method missed its check: for six elements, differences between mean shifts were 0.32 V off, where 0.25 was allowed and predicting no change gives 0.44. That supports a large change's direction, and not its size. The other quantities are unchecked. No measured shift was compared for Be. Measured with Sc alone, in other stacks: −0.05 V for a whole film of its oxide, with fixed charge taken out (Adachi et al., ECS Transactions 11(4), 157, 2007).", "limits": "There is no silicon channel, gate metal or fixed charge, and the layer was put at the interface by hand. The potentials have no explicit long-range electrostatics. PET-MAD's energies favour large dipoles more than r²SCAN's do, so it probably exaggerates differences between layers. The slab's free faces can set its gap. The melt's height is fixed by an assumed volume for each oxide, which the added thickness mostly repeats.", "note": "This is one small glass. Its step scatters from glass to glass by 0.6 to 1.2 V, depending on the layer, so only the mean of many is a prediction. A state's shares are as the DFT code divides it among the atoms, and another division would give other shares.", "zero_of_the_shifts": "The blank only adds HfO₂ to HfO₂, which should shift nothing, yet its vacuum step lies 0.26 ± 0.05 V from that of the stack with no layer, for an unknown cause. So the zero of these shifts is unsure by about that much, and those from the blank were mostly more negative than the measured ones. This layer's mean shift is negative from the blank and positive from the stack with no layer, so the calculation doesn't show which way it moves a threshold.", "threshold_shift_of_all_cells_V": {"mean": -0.103, "standard_error": 0.061, "cells": 128, "mean_from_the_stack_with_no_layer": 0.162}, "r2SCAN": {"vacuum_step_hafnia_less_silica_eV": -0.898, "slab_gap_eV": 3.966, "highest_filled_state_shares": {"O": 0.95, "Si": 0.0, "Hf": 0.04, "Sc": 0.01, "Be": 0.0}, "lowest_empty_state_shares": {"O": 0.4, "Si": 0.01, "Hf": 0.41, "Sc": 0.18, "Be": 0.0}, "threshold_shift_V": -0.72, "largest_force_left_eV_per_angstrom": 0.089, "dopants": {"Be": {"effective_coordination_number": 2.92, "oxygen_bond_angstrom": 1.552, "share_of_its_oxygens_on_Si": 0.67, "share_of_its_oxygens_on_Hf": 0.33}, "Sc": {"effective_coordination_number": 4.95, "oxygen_bond_angstrom": 2.072, "share_of_its_oxygens_on_Si": 0.32, "share_of_its_oxygens_on_Hf": 0.68}}, "Si_O_Si_bridges": 43, "oxygens_on_one_Si": 10, "O_O_bonds": 0}, "structure_from_the_learned_potentials": {"cell_angstrom": [10.5, 10.5, 28.0], "elements": "O O O O Si O Si O O O O O Si O O Si Si Si O Si Si O O O Si O Si O O Si O O O Si O O O O O Si Si O O Si O O O O O Si Si O O O O O O Si Si O Si O O O Si Si O O Si O O Si O O Hf Hf O O O O O O O O O Hf Hf O Hf O Hf Hf Hf Hf O O Hf O Hf O O O O O O O O Hf Hf O Hf Hf Hf O O O Hf O O O O O O Hf O Hf O O O O O O Hf Hf O O O Hf O O O O Hf Hf O Sc O O O Sc O O Be Be O Sc O O Sc O O Sc Sc", "tags": "1011000011011110101110010000111011011111000100010111010000001110010100101121121211222112121112222122121112122222112222212112111112122121111222121111111111111111111", "positions_angstrom": [[2.746, 7.154, 10.354], [8.443, 6.073, 7.638], [6.362, 4.652, 11.939], [3.806, 9.47, 10.36], [9.724, 2.888, 8.119], [2.887, 0.908, 7.824], [4.263, 3.494, 6.791], [10.034, 6.24, 5.628], [1.087, 9.142, 9.788], [10.446, 0.705, 11.653], [4.219, 4.968, 6.124], [9.521, 6.601, 10.072], [3.349, 1.832, 9.089], [3.114, 3.644, 12.671], [1.26, 5.485, 12.397], [7.697, 0.242, 5.649], [0.451, 1.879, 10.618], [8.454, 5.959, 6.004], [5.707, 10.473, 11.915], [1.982, 4.267, 11.62], [3.72, 3.846, 14.185], [3.634, 6.554, 7.986], [2.22, 6.694, 5.822], [5.887, 9.864, 14.505], [1.938, 1.7, 6.737], [7.77, 4.581, 5.414], [6.352, 8.117, 5.908], [4.83, 7.526, 5.764], [7.566, 4.844, 9.685], [5.184, 10.343, 10.379], [7.098, 7.091, 10.941], [3.028, 2.708, 6.035], [8.916, 8.9, 8.858], [8.904, 5.495, 9.055], [8.655, 2.882, 6.932], [9.736, 1.959, 9.506], [5.275, 4.406, 14.243], [7.976, 4.305, 14.116], [2.011, 1.755, 10.066], [6.533, 0.282, 13.258], [7.491, 9.409, 8.292], [9.236, 10.458, 5.205], [0.541, 7.594, 7.723], [9.536, 10.074, 12.448], [6.641, 9.567, 5.176], [3.904, 3.24, 8.384], [10.012, 4.357, 8.754], [6.465, 9.849, 9.507], [6.643, 8.289, 7.491], [3.527, 6.001, 9.552], [6.48, 5.572, 10.679], [2.031, 8.731, 12.261], [7.672, 0.173, 7.283], [9.114, 8.88, 11.449], [0.144, 10.117, 7.49], [0.609, 8.67, 5.321], [5.844, 3.1, 6.62], [0.024, 8.908, 8.571], [0.727, 7.261, 6.122], [7.322, 1.73, 5.097], [8.673, 7.331, 11.289], [0.656, 3.269, 11.481], [2.678, 4.704, 10.202], [1.306, 0.767, 5.565], [0.179, 10.134, 5.86], [2.41, 8.683, 10.677], [0.671, 2.4, 7.538], [5.062, 5.797, 9.95], [3.73, 6.478, 6.389], [7.495, 7.1, 5.362], [4.662, 1.29, 9.854], [7.357, 3.101, 6.003], [3.883, 0.251, 16.459], [10.495, 9.58, 13.675], [7.435, 7.247, 22.475], [1.528, 7.485, 18.882], [7.634, 2.496, 18.908], [8.583, 1.997, 22.903], [6.279, 1.742, 13.909], [8.909, 3.749, 21.09], [6.424, 0.196, 17.044], [2.513, 0.089, 14.194], [3.333, 5.494, 22.901], [0.936, 3.744, 20.897], [0.896, 8.997, 22.856], [7.154, 0.629, 18.878], [3.654, 0.233, 18.529], [8.584, 8.995, 22.903], [9.7, 3.874, 18.5], [6.184, 3.749, 20.891], [7.456, 4.824, 16.017], [5.541, 1.513, 15.747], [5.067, 7.133, 18.42], [7.436, 3.747, 22.477], [3.339, 9.001, 22.9], [6.143, 8.999, 22.844], [4.775, 8.999, 21.37], [9.396, 4.41, 16.482], [10.027, 8.998, 21.381], [3.338, 1.998, 22.899], [9.976, 5.764, 19.288], [3.655, 3.747, 21.082], [0.542, 10.366, 16.453], [7.005, 7.871, 18.132], [1.034, 4.142, 17.906], [3.659, 7.248, 21.09], [3.745, 2.507, 15.144], [4.774, 1.999, 21.37], [7.438, 0.246, 22.476], [0.894, 1.999, 22.858], [10.026, 1.998, 21.382], [2.188, 3.746, 22.48], [0.305, 0.215, 18.514], [8.808, 8.178, 16.408], [8.908, 7.25, 21.085], [6.138, 5.498, 22.847], [2.188, 7.247, 22.481], [6.185, 7.246, 20.889], [0.937, 7.25, 20.896], [7.75, 5.039, 18.224], [3.658, 0.25, 21.083], [3.132, 6.808, 18.115], [6.397, 3.064, 16.609], [2.193, 0.247, 22.482], [6.894, 6.651, 15.312], [8.957, 7.325, 18.3], [1.034, 2.902, 15.222], [4.849, 8.059, 16.42], [4.935, 1.807, 19.072], [0.891, 5.502, 22.848], [10.104, 8.72, 19.266], [8.581, 5.5, 22.9], [4.772, 5.497, 21.372], [6.113, 3.878, 18.619], [6.142, 2.0, 22.844], [4.742, 9.101, 19.199], [2.938, 5.125, 14.901], [1.933, 1.297, 15.831], [10.212, 2.015, 19.258], [8.911, 0.247, 21.091], [0.937, 0.246, 20.901], [6.186, 0.247, 20.89], [3.829, 9.107, 14.952], [10.022, 5.501, 21.376], [4.988, 5.377, 19.387], [2.136, 6.787, 13.702], [5.502, 5.368, 17.044], [9.002, 6.595, 12.658], [4.109, 7.456, 13.851], [0.979, 4.697, 16.11], [2.064, 8.209, 15.164], [2.062, 9.41, 18.782], [1.533, 9.748, 13.334], [6.61, 4.285, 13.338], [8.819, 0.03, 18.205], [9.826, 5.125, 13.438], [0.337, 6.246, 14.719], [8.134, 0.106, 13.079], [6.9, 8.613, 16.2], [2.062, 1.352, 17.916], [0.381, 7.185, 17.309], [4.901, 6.232, 15.309], [0.113, 8.438, 15.638]]}, "structure_after_r2SCAN": {"cell_angstrom": [10.5, 10.5, 28.0], "elements": "O O O O Si O Si O O O O O Si O O Si Si Si O Si Si O O O Si O Si O O Si O O O Si O O O O O Si Si O O Si O O O O O Si Si O O O O O O Si Si O Si O O O Si Si O O Si O O Si O O Hf Hf O O O O O O O O O Hf Hf O Hf O Hf Hf Hf Hf O O Hf O Hf O O O O O O O O Hf Hf O Hf Hf Hf O O O Hf O O O O O O Hf O Hf O O O O O O Hf Hf O O O Hf O O O O Hf Hf O Sc O O O Sc O O Be Be O Sc O O Sc O O Sc Sc", "tags": "1011000011011110101110010000111011011111000100010111010000001110010100101121121211222112121112222122121112122222112222212112111112122121111222121111111111111111111", "positions_angstrom": [[2.816, 7.236, 10.393], [8.443, 6.073, 7.638], [6.427, 4.678, 11.892], [3.828, 9.55, 10.326], [9.724, 2.888, 8.119], [2.887, 0.908, 7.824], [4.263, 3.494, 6.791], [10.034, 6.24, 5.628], [1.105, 9.167, 9.756], [10.5, 0.775, 11.612], [4.219, 4.968, 6.124], [9.53, 6.633, 10.061], [3.357, 1.844, 9.076], [3.138, 3.871, 12.612], [1.233, 5.632, 12.362], [7.697, 0.242, 5.649], [0.486, 1.958, 10.593], [8.454, 5.959, 6.004], [5.724, 10.635, 11.865], [1.954, 4.414, 11.588], [3.75, 4.155, 14.102], [3.634, 6.554, 7.986], [2.22, 6.694, 5.822], [5.926, 10.153, 14.42], [1.938, 1.7, 6.737], [7.77, 4.581, 5.414], [6.352, 8.117, 5.908], [4.83, 7.526, 5.764], [7.566, 4.871, 9.65], [5.212, 10.41, 10.349], [7.104, 7.142, 10.872], [3.028, 2.708, 6.035], [8.915, 8.893, 8.844], [8.919, 5.51, 9.054], [8.655, 2.882, 6.932], [9.744, 1.982, 9.508], [5.303, 4.693, 14.156], [8.003, 4.502, 14.096], [2.037, 1.782, 10.057], [6.564, 0.534, 13.169], [7.491, 9.409, 8.292], [9.236, 10.458, 5.205], [0.541, 7.594, 7.723], [9.529, 10.184, 12.373], [6.641, 9.567, 5.176], [3.904, 3.24, 8.384], [10.012, 4.357, 8.754], [6.482, 9.869, 9.5], [6.643, 8.289, 7.491], [3.534, 6.06, 9.555], [6.497, 5.614, 10.645], [2.019, 8.898, 12.207], [7.672, 0.173, 7.283], [9.094, 8.967, 11.406], [0.144, 10.117, 7.49], [0.609, 8.67, 5.321], [5.844, 3.1, 6.62], [0.024, 8.908, 8.571], [0.727, 7.261, 6.122], [7.322, 1.73, 5.097], [8.67, 7.4, 11.255], [0.691, 3.352, 11.434], [2.623, 4.8, 10.144], [1.306, 0.767, 5.565], [0.179, 10.134, 5.86], [2.438, 8.769, 10.643], [0.671, 2.4, 7.538], [5.061, 5.818, 9.95], [3.73, 6.478, 6.389], [7.495, 7.1, 5.362], [4.701, 1.34, 9.797], [7.357, 3.101, 6.003], [3.893, 0.58, 16.313], [10.49, 9.727, 13.601], [7.442, 7.699, 22.332], [1.538, 7.91, 18.757], [7.638, 2.907, 18.8], [8.59, 2.45, 22.759], [6.321, 2.02, 13.774], [8.916, 4.201, 20.946], [6.428, 0.574, 16.928], [2.497, 0.389, 14.025], [3.34, 5.946, 22.757], [0.942, 4.197, 20.754], [0.903, 9.449, 22.712], [7.17, 1.046, 18.748], [3.659, 0.658, 18.375], [8.591, 9.448, 22.76], [9.745, 4.297, 18.39], [6.191, 4.202, 20.747], [7.495, 5.182, 15.938], [5.574, 1.869, 15.63], [5.073, 7.558, 18.279], [7.442, 4.2, 22.333], [3.346, 9.453, 22.756], [6.15, 9.451, 22.701], [4.782, 9.452, 21.226], [9.471, 4.818, 16.369], [10.034, 9.45, 21.237], [3.345, 2.45, 22.755], [10.012, 6.198, 19.162], [3.662, 4.2, 20.938], [0.556, 10.719, 16.304], [7.022, 8.274, 18.004], [1.086, 4.541, 17.831], [3.666, 7.7, 20.946], [3.762, 2.823, 15.06], [4.781, 2.452, 21.226], [7.445, 0.698, 22.333], [0.901, 2.451, 22.714], [10.033, 2.451, 21.238], [2.195, 4.198, 22.336], [0.308, 0.628, 18.353], [8.822, 8.549, 16.283], [8.914, 7.703, 20.941], [6.145, 5.95, 22.704], [2.195, 7.7, 22.337], [6.192, 7.698, 20.745], [0.944, 7.702, 20.752], [7.786, 5.436, 18.096], [3.665, 0.702, 20.939], [3.138, 7.244, 17.976], [6.417, 3.42, 16.49], [2.2, 0.699, 22.338], [6.938, 6.985, 15.182], [8.967, 7.715, 18.171], [1.06, 3.278, 15.09], [4.88, 8.39, 16.273], [4.939, 2.259, 18.916], [0.898, 5.954, 22.705], [10.109, 9.146, 19.115], [8.588, 5.952, 22.756], [4.779, 5.949, 21.228], [6.097, 4.279, 18.494], [6.149, 2.452, 22.7], [4.756, 9.535, 19.047], [2.986, 5.449, 14.794], [1.936, 1.638, 15.662], [10.23, 2.432, 19.107], [8.918, 0.7, 20.947], [0.944, 0.699, 20.757], [6.193, 0.699, 20.747], [3.843, 9.43, 14.814], [10.029, 5.953, 21.232], [5.005, 5.816, 19.245], [2.149, 7.068, 13.578], [5.523, 5.721, 16.916], [8.981, 6.703, 12.637], [4.133, 7.779, 13.719], [1.068, 5.077, 16.041], [2.101, 8.518, 15.033], [2.072, 9.837, 18.643], [1.522, 9.965, 13.247], [6.65, 4.405, 13.316], [8.827, 0.455, 18.055], [9.872, 5.302, 13.486], [0.39, 6.578, 14.63], [8.155, 0.312, 12.966], [6.926, 8.982, 16.071], [2.07, 1.76, 17.726], [0.403, 7.56, 17.194], [4.957, 6.57, 15.163], [0.147, 8.74, 15.534]]}, "run_times": ["melt and quench of 2 cells with the learned potential PET-MAD, 64 runs (163 atoms): 2,626 to 5,977 s each on 4 vCPUs (AMD EPYC, Intel Xeon).", "r²SCAN relaxation, 128 runs (163 atoms): 97 to 1,027 s each on 16 vCPUs (AMD EPYC, Intel Xeon).", "HSE06 single point, 4 runs (163 atoms): 608 to 987 s each on 16 vCPUs (AMD EPYC, Intel Xeon)."]}